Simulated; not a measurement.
{"formula": "K4Nb6O17", "space_group": "Pnma", "property": "the electronic and static permittivities, Born charges and optical vibrations at Γ", "method": {"name": "the dielectric response, starting from the crystal as relaxed in PBE+D3", "program": "our DFT code", "run_in": "PBE+D3", "as_run": ["Our DFT code calculated the response to a field and the vibrations at Γ by perturbation theory in PBE+D3, for the relaxed crystal."], "by_quantity": ["birefringence: PBE+D3, of the electrons alone, at long wavelengths; in size", "refractive index: PBE+D3, of the electrons alone, at long wavelengths"], "in_general": "Perturbation theory gives the electronic permittivity and, except in most magnets, the Born charges. Where it can't take the ground state's functional, another stands in. Harmonic vibrations give the ions' part. Against measurements, r²SCAN's electronic permittivity was typically 5% off (HSE06's 2%), at worst 31% high or 66% low, and the top frequency 3%. Across 120 crystals, r²SCAN's static permittivity was typically 4% off below 20, and 21% above. Our DFT code gives the electrons' response and force constants. A repeat uses VASP. Our own scripts take slopes where runs give only forces or Berry phases, impose symmetry and sum rules, find the modes, and apply Gonze and Lee's formulas."}, "notes": ["Our DFT code calculated the response to a field and the vibrations at Γ by perturbation theory in PBE+D3, for the relaxed crystal."], "caution": "Some of these results are doubtful; see the notes after them.", "values": {"electronic_permittivity": 4.02, "static_permittivity": 23.6, "refractive_index": 2.005, "birefringence": 0.231, "lowest_optical_vibration_at_Γ_in_cm⁻¹": 17, "highest_vibration_at_Γ_without_the_longitudinal_shift_in_cm⁻¹": 900, "highest_vibration_at_Γ_with_the_longitudinal_shift_in_cm⁻¹": 917}, "structure": {"cell": {"a": 33.032, "b": 7.843, "c": 6.501}, "sites": [["K", "4c", 0.0194, 0.25, 0.2197], ["K", "4c", 0.0838, 0.25, 0.6682], ["K", "4c", 0.2176, 0.25, 0.3476], ["K", "4c", 0.2807, 0.25, 0.8455], ["Nb", "4c", 0.4052, 0.25, 0.3574], ["Nb", "4c", 0.4518, 0.25, 0.814], ["Nb", "8d", 0.1257, 0.0068, 0.2349], ["Nb", "8d", 0.175, 0.0023, 0.792], ["O", "4c", 0.0044, 0.25, 0.6287], ["O", "4c", 0.1199, 0.25, 0.2103], ["O", "4c", 0.1698, 0.25, 0.7743], ["O", "4c", 0.3422, 0.25, 0.2817], ["O", "4c", 0.3803, 0.25, 0.696], ["O", "4c", 0.4298, 0.25, 0.1055], ["O", "4c", 0.4551, 0.25, 0.5102], ["O", "8d", 0.0675, 0.5112, 0.3062], ["O", "8d", 0.1083, 0.5118, 0.9096], ["O", "8d", 0.1487, 0.0038, 0.4953], ["O", "8d", 0.1796, 0.5025, 0.0903], ["O", "8d", 0.226, 0.5241, 0.7071]], "relaxed_in": "PBE+D3", "starting_structure": "a measured one from the Crystallography Open Database"}, "notes_on_the_results": {"notes": ["Electronic permittivity ε∞, with the ions held: 3.43 along a, 4.34 along b and 4.29 along c, with a mean of 4.02. Well below the gap and above the vibrations, the mean gives a refractive index of 2.005, and the birefringence is 0.231.", "Born charges in e, as means over directions, with their range over an element's sites: K +1.30 to +1.32, Nb +4.89 to +6.45, O −3.20 to −1.82.", "Static permittivity, with the ions free and the cell held: 9.46 along a, 37.8 along b and 23.4 along c, with a mean of 23.6. Of the 19.5 that the ions add to the mean, 1.83 comes from the vibration at 169 cm⁻¹ (kinetic energy 74% O and 24% Nb), 1.78 from that at 78 cm⁻¹ (83% Nb and 14% O) and 1.63 from that at 156 cm⁻¹ (59% O, 25% Nb and 16% K). The lowest vibration that adds 0.1 or more is at 68 cm⁻¹ (60% Nb, 20% O and 20% K), and adds 0.83. The polar vibrations' mean frequency, weighted by what each adds and taken over inverse squares, is 126 cm⁻¹. That leaves out those under 68 cm⁻¹, which together add only 0.06.", "Optical vibrations at Γ, without the longitudinal shift, run from 17 to 900 cm⁻¹, and number 321. The lowest one's kinetic energy is 58% Nb, 26% O and 16% K, and the highest one's 85% O and 14% Nb. With the field that a long polar wave brings, the highest frequency in any direction is 917 cm⁻¹, and that vibration's kinetic energy is 92% O.", "The lowest frequency is too near zero to tell whether the crystal would distort, since for such a vibration a real one under 20 cm⁻¹ can't be told from an imaginary one."], "on_the_method": {"caveats": ["The lowest frequency is too near zero to tell whether the crystal would distort, since for such a vibration a real one under 20 cm⁻¹ can't be told from an imaginary one."]}}, "run_times": {"this_calculation": ["Our DFT code, PBE+D3 DFPT Γ-point phonons, permittivity and Born charges with their ground state (108 atoms, 12 k-points, 16-point k-mesh for the field's response in a reduced basis): 4.7 h on 32 vCPUs (AMD EPYC)."]}}